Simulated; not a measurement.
{"material": "Ir₂Si on 4H-SiC(000-1)", "family": "contacts to silicon carbide", "design": {"semiconductor": "4H-SiC", "face": "(000-1)", "contact": "Ir2Si"}, "name": "Ir₂Si on 4H-SiC(000-1)", "semiconductor": "4H-SiC", "semiconductor_face": "(000-1)", "contact": "Ir2Si", "contact_structure": "Co₂Si type", "contact_space_group": "Pnma", "spin": "none, so any magnetic order is left out", "terminating_element": null, "segregated_element": null, "method": "Periodic cells of alternating semiconductor and contact, each with two interfaces and its own orientation of the contact, which takes the strain. The learned potential PET-MAD chose each cell's endings and arrangement. Our DFT code then relaxed all but the semiconductor's middle in r²SCAN (PAW, 480 eV). A barrier joins r²SCAN's Fermi level to the bulk's HSE06 band edges through the electrostatic potential in that middle, with spin–orbit coupling in the valence edge. It is the named face's, and the interface energy is the mean of that face's and the opposite one's. The interface energy is against the bulk semiconductor and the strained contact, whose strain energy is the learned potential's, at the chemical potentials given, which are in the middle of any range that is left free, and against the pure element for any added atoms. That with no reservoir has each cell at the potentials that favour it least, of those that the two crystals allow. A relaxation has settled once its forces are under 0.12 eV/Å and the next step promises under 0.03 eV, or once they are under 0.35 eV/Å and two steps have gained under 0.03 eV.", "check_against_measurements": {"summary": "This method failed its comparison with measurements on such contacts. Against 8 published barriers of cleanly laid or reacted contacts on bare 6H-SiC, it was 0.39 eV off (root mean square), and 0.18 eV too high on average. Seven more, on oxygen-covered 3C-SiC, were 0.71 eV too low. Over all 15, the difference between two contacts was 0.51 eV off, which is worse than the 0.41 eV of predicting none, and had the right sign in only 12 of 23 pairs that differ by 0.2 eV or more. Most compounds, and interface energies, are unchecked. The calculated gaps are 0.11 to 0.14 eV under the measured ones in Hara's thesis (Kyoto University). So these values are this method's, and aren't known to be a real contact's.", "properties": {}}, "notes": ["with one cell, the barrier is that of the arrangement found, and another search could give a different one", "on this polar face the barrier is rough, as the potential's slope in the semiconductor's middle is followed in a straight line to the face", "every interface is clean and at 0 K; the search lets the outer 3 to 4 Å of each crystal mix, which for a reactive metal can take up most or all of the contact, as that may be only 11 Å thick", "the search is short and can miss the lowest arrangement, and the barriers have no image lowering or band bending", "the k-mesh is shifted to leave out the zone's centre, so states at a band's very edge aren't sampled; a negative barrier means that the Fermi level lies in the band, and its size is rough", "VASP supplied the band edges' small steps from the k-mesh to the true extrema, and the spin–orbit shift", "the search could add or remove outer atoms, so the element that meets the contact needn't be the one that usually ends this face"], "electron_barrier_eV": 1.44, "hole_barrier_eV": 1.69, "hse06_band_gap_eV": 3.14, "interface_energy_J_per_m2": 1.15, "interface_energy_with_no_reservoir_J_per_m2": 1.57, "values_are": "means over the cells", "cells_without_a_result": 0, "barrier_standard_error_eV": 0.27, "barrier_standard_error_is": "from the 0.27 eV by which such a contact's cells usually scatter", "chemical_potentials_against_the_elements_eV": {"Si": -0.36, "C": -0.36, "Ir": -0.56}, "cells": [{"contact_face": "(001)", "contact_strains_percent": [2.9, 0.9], "area_angstrom2": 65.5, "formula": "C64Ir59Si103", "electron_barrier_eV": 1.44, "hole_barrier_eV": 1.69, "interface_energy_J_per_m2": 1.15, "rough_electron_barrier_at_the_opposite_face_eV": 1.33, "k_mesh": [6, 2, 1], "largest_force_eV_per_angstrom": 0.052, "relaxation_settled": true, "thickest_mixed_layer_angstrom": 0.6, "contact_atoms": 89, "contact_atoms_over_3.6_angstrom_from_the_semiconductors": 70, "structure_from_the_learned_potential": {"lattice_angstrom": [[4.614, 2.664, 0.0], [-6.152, 10.655, 0.0], [-0.425, 4.47, 41.262]], "species": ["Ir", "Ir", "Ir", "Si", "Si", "Si", "Ir", "Ir", "Ir", "Ir", "Ir", "Si", "Si", "Si", "Ir", "Si", "Ir", "Ir", "Si", "Si", "Si", "Si", "Si", "Si", "Si", "Si", "C", "C", "C", "C", "C", "C", "C", "C", "Si", "Si", "Si", "Si", "Si", "Si", "Si", "Si", "C", "C", "C", "C", "C", "C", "C", "C", "Si", "Si", "Si", "Si", "Si", "Si", "Si", "Si", "C", "C", "C", "C", "C", "C", "C", "C", "Si", "Si", "Si", "Si", "Si", "Si", "Si", "Si", "C", "C", "C", "C", "C", "C", "C", "C", "Si", "Si", "Si", "Si", "Si", "Si", "Si", "Si", "C", "C", "C", "C", "C", "C", "C", "C", "Si", "Si", "Si", "Si", "Si", "Si", "Si", "Si", "C", "C", "C", "C", "C", "C", "C", "C", "Si", "Si", "Si", "Si", "Si", "Si", "Si", "Si", "C", "C", "C", "C", "C", "C", "C", "C", "Si", "Si", "Si", "Si", "Si", "Si", "Si", "Si", "C", "C", "C", "C", "C", "C", "C", "C", "Si", "Si", "Si", "Si", "Si", "Si", "Si", "Si", "Ir", "Ir", "Ir", "Ir", "Si", "Si", "Ir", "Ir", "Si", "Ir", "Ir", "Ir", "Si", "Si", "Si", "Ir", "Ir", "Ir", "Ir", "Ir", "Ir", "Si", "Si", "Si", "Ir", "Ir", "Ir", "Ir", "Ir", "Ir", "Si", "Si", "Si", "Ir", "Ir", "Ir", "Ir", "Ir", "Ir", "Si", "Si", "Si", "Ir", "Ir", "Ir", "Ir", "Ir", "Ir", "Si", "Si", "Si", "Ir", "Ir", "Ir", "Ir", "Ir", "Ir", "Si", "Si", "Si", "Ir", "Ir", "Ir", "Ir", "Ir", "Ir", "Si", "Si", "Si", "Ir", "Ir", "Ir"], "cartesian_positions_angstrom": [[-2.026, 7.722, -15.142], [-0.064, 4.094, -15.051], [-4.185, 11.239, -15.056], [-0.375, 1.574, -14.619], [-2.094, 5.34, -14.318], [-4.128, 8.864, -14.322], [0.472, 6.759, -14.216], [-1.61, 10.373, -14.221], [-3.81, 6.701, -13.118], [-5.877, 10.326, -12.925], [-1.7, 3.092, -12.926], [-1.191, 8.206, -12.949], [0.664, 4.782, -12.876], [-3.229, 11.525, -12.879], [1.06, 2.403, -12.803], [2.985, 3.518, -12.598], [-1.362, 5.916, -12.076], [-3.256, 9.206, -12.089], [-1.552, 2.74, -10.524], [-6.094, 10.611, -10.524], [-3.064, 5.347, -10.436], [-4.59, 7.994, -10.45], [1.46, 2.622, -10.441], [-1.537, 7.994, -10.357], [-3.073, 10.681, -10.268], [0.021, 5.319, -10.268], [3.072, 3.553, -9.904], [0.004, 8.884, -9.812], [-1.508, 11.533, -9.773], [1.541, 6.248, -9.768], [-0.02, 3.545, -9.731], [-4.63, 11.534, -9.731], [-1.547, 6.241, -9.699], [-3.061, 8.862, -9.704], [3.076, 3.556, -7.958], [0.0, 8.883, -7.877], [1.547, 6.227, -7.872], [-1.524, 11.548, -7.876], [1.527, 0.89, -7.863], [-0.006, 3.544, -7.862], [-1.539, 6.217, -7.831], [-3.077, 8.879, -7.834], [1.545, 4.44, -7.281], [-3.073, 12.441, -7.283], [0.003, 7.111, -7.249], [-0.015, 1.77, -7.262], [-1.533, 9.77, -7.25], [-3.083, 7.101, -7.24], [-1.537, 4.443, -7.237], [-4.611, 9.769, -7.239], [-3.076, 12.441, -5.37], [-0.007, 1.774, -5.362], [-1.535, 9.771, -5.349], [-4.615, 9.771, -5.346], [0.003, 7.107, -5.348], [-3.079, 7.103, -5.341], [1.545, 4.437, -5.368], [-1.537, 4.439, -5.344], [-1.542, 11.547, -4.725], [1.539, 0.894, -4.73], [-0.001, 8.881, -4.718], [-3.075, 8.881, -4.721], [1.537, 6.212, -4.725], [-1.537, 6.218, -4.721], [3.075, 3.553, -4.724], [0.004, 3.552, -4.729], [-1.538, 11.543, -2.832], [1.538, 0.888, -2.832], [0.0, 8.879, -2.832], [-3.076, 8.879, -2.832], [1.538, 6.215, -2.832], [-1.538, 6.215, -2.832], [3.076, 3.552, -2.832], [0.0, 3.552, -2.832], [0.0, 10.655, -2.209], [-3.076, 10.655, -2.209], [-3.076, 5.327, -2.209], [-1.538, 7.991, -2.209], [-1.538, 2.664, -2.209], [0.0, 5.327, -2.209], [0.0, 0.0, -2.209], [1.538, 2.664, -2.209], [0.0, 10.655, -0.315], [-3.076, 10.655, -0.315], [-3.076, 5.327, -0.315], [-1.538, 7.991, -0.315], [-1.538, 2.664, -0.315], [0.0, 5.327, -0.315], [0.0, 0.0, -0.315], [1.538, 2.664, -0.315], [-1.538, 11.543, 0.315], [1.538, 0.888, 0.315], [0.0, 8.879, 0.315], [-3.076, 8.879, 0.315], [1.538, 6.215, 0.315], [-1.538, 6.215, 0.315], [3.076, 3.552, 0.315], [0.0, 3.552, 0.315], [-1.538, 11.543, 2.203], [1.538, 0.888, 2.203], [0.0, 8.879, 2.203], [-3.076, 8.879, 2.203], [1.538, 6.215, 2.203], [-1.538, 6.215, 2.203], [3.076, 3.552, 2.203], [0.0, 3.552, 2.203], [-3.076, 12.431, 2.826], [0.0, 1.776, 2.826], [-1.538, 9.767, 2.826], [-4.614, 9.767, 2.826], [0.0, 7.103, 2.826], [-3.076, 7.103, 2.826], [1.538, 4.44, 2.826], [-1.538, 4.44, 2.826], [-3.068, 12.43, 4.723], [-0.004, 1.773, 4.716], [-1.534, 9.766, 4.726], [-4.617, 9.767, 4.716], [0.001, 7.107, 4.726], [-3.078, 7.101, 4.711], [1.542, 4.446, 4.723], [-1.539, 4.435, 4.716], [-1.53, 11.538, 5.376], [1.539, 0.897, 5.341], [0.009, 8.883, 5.377], [-3.084, 8.876, 5.333], [1.538, 6.223, 5.375], [-1.544, 6.208, 5.333], [3.07, 3.547, 5.367], [0.009, 3.547, 5.341], [-1.551, 6.204, 7.207], [-3.09, 8.87, 7.208], [0.006, 3.548, 7.219], [1.54, 0.893, 7.219], [3.074, 3.548, 7.267], [1.535, 6.224, 7.282], [-1.53, 11.533, 7.283], [0.007, 8.88, 7.283], [-1.545, 7.984, 7.778], [-0.014, 5.333, 7.825], [-3.076, 10.636, 7.828], [-1.524, 2.659, 7.831], [0.005, 0.011, 7.832], [1.534, 2.66, 7.932], [-4.608, 7.995, 7.946], [-3.067, 5.326, 7.947], [-1.794, 7.839, 9.603], [-0.295, 5.02, 9.658], [-3.486, 10.561, 9.662], [-1.381, 2.938, 9.687], [-5.831, 10.654, 9.689], [1.526, 2.661, 9.868], [-4.211, 7.931, 9.861], [-2.92, 5.699, 9.864], [1.551, 4.957, 11.103], [-2.617, 12.19, 11.107], [-0.382, 8.66, 11.159], [-0.244, 1.638, 11.319], [-2.463, 9.814, 11.938], [-0.424, 6.278, 11.939], [-4.587, 8.609, 12.138], [-2.531, 5.044, 12.146], [1.663, 2.737, 12.193], [-0.086, 4.071, 13.252], [-4.204, 11.21, 13.252], [-2.058, 7.691, 13.246], [2.495, 5.537, 13.404], [-1.642, 12.709, 13.407], [0.495, 9.167, 13.466], [-1.68, 10.311, 14.182], [0.403, 6.7, 14.184], [2.472, 3.199, 14.263], [-3.981, 8.942, 14.896], [0.096, 1.83, 14.92], [-1.938, 5.399, 14.896], [-1.895, 7.786, 15.677], [-3.956, 11.339, 15.685], [0.152, 4.224, 15.684], [0.19, 8.988, 15.865], [-1.852, 12.536, 15.895], [2.244, 5.442, 15.895], [-2.299, 9.914, 16.973], [1.826, 2.826, 17.027], [-0.253, 6.369, 16.969], [-4.811, 8.458, 17.165], [-0.695, 1.372, 17.177], [-2.77, 4.92, 17.158], [-2.729, 7.302, 17.927], [-4.77, 10.856, 17.939], [-0.67, 3.753, 17.937], [-0.423, 8.634, 18.664], [-2.458, 12.173, 18.672], [1.629, 5.093, 18.673], [-2.506, 9.794, 19.433], [1.596, 2.694, 19.448], [-0.461, 6.246, 19.42], [-4.592, 8.586, 19.619], [-0.496, 1.485, 19.627], [-2.549, 5.043, 19.601], [-2.115, 7.656, 20.731], [-4.155, 11.213, 20.74], [-0.062, 4.108, 20.732], [0.41, 9.112, 20.924], [-1.634, 12.665, 20.911], [2.461, 5.567, 20.927], [-1.667, 10.269, 21.683], [2.426, 3.179, 21.686], [0.386, 6.733, 21.661], [-3.97, 8.93, 22.423], [0.113, 1.859, 22.424], [-1.948, 5.384, 22.403], [-1.93, 7.762, 23.208], [-3.931, 11.342, 23.177], [0.12, 4.212, 23.211], [0.176, 9.0, 23.394], [-1.824, 12.556, 23.348], [2.247, 5.414, 23.393], [-2.292, 9.926, 24.476], [1.814, 2.813, 24.475], [-0.24, 6.372, 24.38], [-4.828, 8.463, 24.654], [-0.721, 1.348, 24.653], [-2.794, 4.895, 24.684], [-2.716, 7.15, 25.491], [-4.762, 10.858, 25.423], [-0.801, 3.835, 25.491]]}, "structure_relaxed_in_r2scan": {"lattice_angstrom": [[4.614, 2.664, 0.0], [-6.152, 10.655, 0.0], [-0.434, 4.472, 41.28]], "species": ["Ir", "Ir", "Ir", "Si", "Si", "Si", "Ir", "Ir", "Ir", "Ir", "Ir", "Si", "Si", "Si", "Ir", "Si", "Ir", "Ir", "Si", "Si", "Si", "Si", "Si", "Si", "Si", "Si", "C", "C", "C", "C", "C", "C", "C", "C", "Si", "Si", "Si", "Si", "Si", "Si", "Si", "Si", "C", "C", "C", "C", "C", "C", "C", "C", "Si", "Si", "Si", "Si", "Si", "Si", "Si", "Si", "C", "C", "C", "C", "C", "C", "C", "C", "Si", "Si", "Si", "Si", "Si", "Si", "Si", "Si", "C", "C", "C", "C", "C", "C", "C", "C", "Si", "Si", "Si", "Si", "Si", "Si", "Si", "Si", "C", "C", "C", "C", "C", "C", "C", "C", "Si", "Si", "Si", "Si", "Si", "Si", "Si", "Si", "C", "C", "C", "C", "C", "C", "C", "C", "Si", "Si", "Si", "Si", "Si", "Si", "Si", "Si", "C", "C", "C", "C", "C", "C", "C", "C", "Si", "Si", "Si", "Si", "Si", "Si", "Si", "Si", "C", "C", "C", "C", "C", "C", "C", "C", "Si", "Si", "Si", "Si", "Si", "Si", "Si", "Si", "Ir", "Ir", "Ir", "Ir", "Si", "Si", "Ir", "Ir", "Si", "Ir", "Ir", "Ir", "Si", "Si", "Si", "Ir", "Ir", "Ir", "Ir", "Ir", "Ir", "Si", "Si", "Si", "Ir", "Ir", "Ir", "Ir", "Ir", "Ir", "Si", "Si", "Si", "Ir", "Ir", "Ir", "Ir", "Ir", "Ir", "Si", "Si", "Si", "Ir", "Ir", "Ir", "Ir", "Ir", "Ir", "Si", "Si", "Si", "Ir", "Ir", "Ir", "Ir", "Ir", "Ir", "Si", "Si", "Si", "Ir", "Ir", "Ir", "Ir", "Ir", "Ir", "Si", "Si", "Si", "Ir", "Ir", "Ir"], "cartesian_positions_angstrom": [[-1.996, 7.739, -15.102], [-0.042, 4.126, -15.036], [-4.148, 11.243, -15.041], [-0.291, 1.621, -14.634], [-2.107, 5.358, -14.325], [-4.118, 8.836, -14.335], [0.479, 6.79, -14.182], [-1.582, 10.36, -14.19], [-3.793, 6.707, -12.937], [-5.848, 10.347, -12.935], [-1.663, 3.099, -12.931], [-1.176, 8.214, -12.892], [0.727, 4.791, -12.879], [-3.186, 11.571, -12.882], [1.083, 2.412, -12.801], [3.014, 3.528, -12.648], [-1.308, 5.887, -12.092], [-3.257, 9.262, -12.108], [-1.542, 2.751, -10.527], [-6.079, 10.607, -10.53], [-3.093, 5.37, -10.465], [-4.581, 7.952, -10.474], [1.479, 2.63, -10.438], [-1.527, 7.997, -10.335], [-3.071, 10.678, -10.264], [0.024, 5.32, -10.26], [3.087, 3.558, -9.899], [-0.002, 8.877, -9.752], [-1.498, 11.524, -9.785], [1.543, 6.258, -9.78], [-0.007, 3.549, -9.729], [-4.62, 11.538, -9.731], [-1.555, 6.238, -9.708], [-3.064, 8.85, -9.709], [3.082, 3.554, -7.957], [-0.007, 8.874, -7.857], [1.543, 6.23, -7.881], [-1.522, 11.539, -7.885], [1.531, 0.889, -7.866], [-0.001, 3.543, -7.864], [-1.545, 6.212, -7.826], [-3.081, 8.874, -7.828], [1.549, 4.442, -7.279], [-3.068, 12.437, -7.28], [-0.0, 7.101, -7.236], [-0.01, 1.77, -7.256], [-1.539, 9.767, -7.237], [-3.084, 7.098, -7.227], [-1.537, 4.439, -7.236], [-4.613, 9.766, -7.237], [-3.074, 12.438, -5.371], [-0.007, 1.772, -5.362], [-1.539, 9.771, -5.345], [-4.617, 9.769, -5.347], [0.003, 7.1, -5.344], [-3.079, 7.101, -5.335], [1.546, 4.436, -5.371], [-1.537, 4.434, -5.346], [-1.542, 11.546, -4.721], [1.54, 0.892, -4.728], [-0.003, 8.877, -4.716], [-3.077, 8.88, -4.718], [1.539, 6.21, -4.721], [-1.538, 6.213, -4.718], [3.075, 3.551, -4.723], [0.005, 3.55, -4.728], [-1.538, 11.543, -2.832], [1.538, 0.888, -2.832], [0.0, 8.879, -2.832], [-3.076, 8.879, -2.832], [1.538, 6.215, -2.832], [-1.538, 6.215, -2.832], [3.076, 3.552, -2.832], [0.0, 3.552, -2.832], [0.0, 10.655, -2.209], [-3.076, 10.655, -2.209], [-3.076, 5.327, -2.209], [-1.538, 7.991, -2.209], [-1.538, 2.664, -2.209], [0.0, 5.327, -2.209], [0.0, 0.0, -2.209], [1.538, 2.664, -2.209], [0.0, 10.655, -0.315], [-3.076, 10.655, -0.315], [-3.076, 5.327, -0.315], [-1.538, 7.991, -0.315], [-1.538, 2.664, -0.315], [0.0, 5.327, -0.315], [0.0, 0.0, -0.315], [1.538, 2.664, -0.315], [-1.538, 11.543, 0.315], [1.538, 0.888, 0.315], [0.0, 8.879, 0.315], [-3.076, 8.879, 0.315], [1.538, 6.215, 0.315], [-1.538, 6.215, 0.315], [3.076, 3.552, 0.315], [0.0, 3.552, 0.315], [-1.538, 11.543, 2.203], [1.538, 0.888, 2.203], [0.0, 8.879, 2.203], [-3.076, 8.879, 2.203], [1.538, 6.215, 2.203], [-1.538, 6.215, 2.203], [3.076, 3.552, 2.203], [0.0, 3.552, 2.203], [-3.076, 12.431, 2.826], [0.0, 1.776, 2.826], [-1.538, 9.767, 2.826], [-4.614, 9.767, 2.826], [0.0, 7.103, 2.826], [-3.076, 7.103, 2.826], [1.538, 4.44, 2.826], [-1.538, 4.44, 2.826], [-3.068, 12.432, 4.724], [-0.004, 1.772, 4.717], [-1.537, 9.765, 4.731], [-4.62, 9.766, 4.718], [-0.001, 7.104, 4.73], [-3.084, 7.099, 4.712], [1.542, 4.445, 4.724], [-1.541, 4.434, 4.716], [-1.532, 11.538, 5.373], [1.54, 0.898, 5.338], [0.005, 8.881, 5.377], [-3.089, 8.874, 5.333], [1.538, 6.223, 5.37], [-1.55, 6.206, 5.33], [3.069, 3.548, 5.365], [0.01, 3.546, 5.337], [-1.557, 6.202, 7.205], [-3.096, 8.868, 7.209], [0.002, 3.548, 7.214], [1.536, 0.892, 7.216], [3.076, 3.552, 7.266], [1.534, 6.222, 7.278], [-1.534, 11.536, 7.283], [-0.004, 8.875, 7.288], [-1.556, 7.979, 7.784], [-0.016, 5.332, 7.812], [-3.08, 10.637, 7.819], [-1.524, 2.66, 7.838], [0.002, 0.015, 7.839], [1.534, 2.662, 7.928], [-4.615, 7.991, 7.948], [-3.076, 5.324, 7.946], [-1.791, 7.829, 9.613], [-0.288, 5.04, 9.64], [-3.479, 10.569, 9.648], [-1.379, 2.957, 9.689], [-5.824, 10.659, 9.691], [1.554, 2.676, 9.859], [-4.234, 7.944, 9.876], [-2.92, 5.664, 9.877], [1.556, 4.968, 11.099], [-2.611, 12.195, 11.104], [-0.383, 8.661, 11.173], [-0.208, 1.666, 11.311], [-2.472, 9.82, 11.978], [-0.428, 6.27, 11.984], [-4.593, 8.624, 12.154], [-2.525, 5.032, 12.162], [1.68, 2.751, 12.197], [-0.062, 4.082, 13.275], [-4.188, 11.23, 13.275], [-2.045, 7.703, 13.262], [2.509, 5.546, 13.405], [-1.632, 12.723, 13.406], [0.513, 9.18, 13.451], [-1.675, 10.316, 14.202], [0.401, 6.714, 14.206], [2.458, 3.198, 14.277], [-3.964, 8.95, 14.925], [0.098, 1.835, 14.917], [-1.924, 5.415, 14.922], [-1.875, 7.8, 15.683], [-3.934, 11.339, 15.693], [0.162, 4.247, 15.692], [0.195, 8.996, 15.87], [-1.836, 12.538, 15.891], [2.249, 5.464, 15.892], [-2.283, 9.927, 17.008], [1.824, 2.832, 17.015], [-0.239, 6.382, 17.004], [-4.81, 8.464, 17.187], [-0.706, 1.369, 17.182], [-2.77, 4.926, 17.174], [-2.721, 7.314, 17.932], [-4.762, 10.869, 17.94], [-0.658, 3.761, 17.937], [-0.419, 8.642, 18.702], [-2.456, 12.194, 18.692], [1.642, 5.096, 18.692], [-2.514, 9.796, 19.444], [1.587, 2.695, 19.44], [-0.467, 6.244, 19.432], [-4.588, 8.59, 19.633], [-0.492, 1.496, 19.624], [-2.539, 5.055, 19.606], [-2.116, 7.662, 20.774], [-4.151, 11.218, 20.76], [-0.06, 4.107, 20.765], [0.425, 9.124, 20.948], [-1.618, 12.68, 20.937], [2.477, 5.577, 20.944], [-1.666, 10.281, 21.689], [2.432, 3.187, 21.683], [0.383, 6.732, 21.663], [-3.978, 8.964, 22.468], [0.134, 1.844, 22.465], [-1.95, 5.385, 22.41], [-1.909, 7.793, 23.228], [-3.919, 11.352, 23.2], [0.156, 4.218, 23.225], [0.202, 9.015, 23.394], [-1.846, 12.55, 23.376], [2.268, 5.434, 23.391], [-2.267, 9.941, 24.517], [1.837, 2.832, 24.512], [-0.235, 6.376, 24.383], [-4.821, 8.463, 24.706], [-0.72, 1.361, 24.701], [-2.79, 4.901, 24.673], [-2.717, 7.164, 25.492], [-4.741, 10.876, 25.446], [-0.792, 3.832, 25.488]]}}], "notes_on_the_results": {"notes": ["the search could add or remove atoms at the chemical potentials given, as if from a reservoir, and the interface energy includes what that gained; had the two crystals been their only source, with pure elements left over, the same cells would give 1.57 J/m², or less if those elements reacted in turn"]}, "run_times": ["structure search with the learned potential PET-MAD, 2 runs (152 to 226 atoms): 1,451 to 1,765 s each on 16 vCPUs (AMD EPYC).", "r²SCAN relaxation in our DFT code (226 atoms): 549 s on 16 vCPUs (AMD EPYC).", "r²SCAN single point in our DFT code (226 atoms): 2,052 s on 16 vCPUs (AMD EPYC)."]}